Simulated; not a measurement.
{"series": "The cleavage of fcc Pb", "what_changes": "the plane", "about": "These values are gathered from the members' own records, and the series may have further members that aren't given here. A pair of members is compared in the methods that have both. The methods disagree on it if two put it in opposite orders, each by more than any stated margin, and it's otherwise too close to tell if one is within that margin. Signs are counted likewise. A percentage is null where the mean size is within the margin. Agreement between methods doesn't show that they're right.", "quantities": [{"quantity": "the lowest relaxed work of separation, in J/m²", "methods_and_checks": ["The work of separation is the energy to part the crystal at a cut, per unit area, and so is the sum of the two new faces' energies. The rigid one moves the two sides apart with no atom relaxed, and the traction is its slope with the opening. r²SCAN relaxed a member in VASP 6.6.1 (a patched build), and any other functional is a single point on its structures, strained to its own lattice but for HSE06 and r²SCAN+rVV10. The main method missed its check against published measurements, most of them taken from abstracts or at second hand: Griffith's toughness was off by 64% (1.3 MPa√m) at the median of 12 measured planes of metallic crystals, and too low in 9, as plastic flow adds to the real one, and the order was right in 60% of the pairs whose measurements differ by over 30%. The plane of lowest toughness was one that is seen to cleave most readily in 36 of 47 crystals."], "members": [{"member": "(1 1 1)", "r2SCAN": 0.588, "PBEsol": 0.741, "RPBE": 0.365, "r2SCAN+rVV10": 0.9}, {"member": "(1 0 0)", "r2SCAN": 0.713, "PBEsol": 0.906, "RPBE": 0.486, "r2SCAN+rVV10": 1.03}, {"member": "(1 1 0)", "r2SCAN": 0.684, "PBEsol": 0.877, "RPBE": 0.473, "r2SCAN+rVV10": 0.987}], "agreement": {"margin": 0.03, "all methods": {"on_each_member's_sign": {"agree": 3, "disagree": 0}, "on_each_pair's_order": {"agree": 2, "disagree": 0, "too_close_to_tell": 1}}, "PBEsol against r2SCAN": {"on_each_member's_sign": {"agree": 3, "disagree": 0}, "on_each_pair's_order": {"agree": 2, "disagree": 0, "too_close_to_tell": 1}, "mean_difference": 0.18, "mean_absolute_difference_as_percent_of_the_mean_size": 27.2, "mean_absolute_difference_in_changes_between_members_as_percent_of_their_mean_size": 32.0}, "RPBE against r2SCAN": {"on_each_member's_sign": {"agree": 3, "disagree": 0}, "on_each_pair's_order": {"agree": 2, "disagree": 0, "too_close_to_tell": 1}, "mean_difference": -0.22, "mean_absolute_difference_as_percent_of_the_mean_size": 33.3, "mean_absolute_difference_in_changes_between_members_as_percent_of_their_mean_size": 12.8}, "r2SCAN+rVV10 against r2SCAN": {"on_each_member's_sign": {"agree": 3, "disagree": 0}, "on_each_pair's_order": {"agree": 2, "disagree": 0, "too_close_to_tell": 1}, "mean_difference": 0.311, "mean_absolute_difference_as_percent_of_the_mean_size": 47.0, "mean_absolute_difference_in_changes_between_members_as_percent_of_their_mean_size": 11.2}}}, {"quantity": "the rigid work of separation, in J/m²", "methods_and_checks": ["The work of separation is the energy to part the crystal at a cut, per unit area, and so is the sum of the two new faces' energies. The rigid one moves the two sides apart with no atom relaxed, and the traction is its slope with the opening. r²SCAN relaxed a member in VASP 6.6.1 (a patched build), and any other functional is a single point on its structures, strained to its own lattice but for HSE06 and r²SCAN+rVV10. The main method missed its check against published measurements, most of them taken from abstracts or at second hand: Griffith's toughness was off by 64% (1.3 MPa√m) at the median of 12 measured planes of metallic crystals, and too low in 9, as plastic flow adds to the real one, and the order was right in 60% of the pairs whose measurements differ by over 30%. The plane of lowest toughness was one that is seen to cleave most readily in 36 of 47 crystals."], "members": [{"member": "(1 1 1)", "r2SCAN": 0.662, "PBEsol": 0.782, "RPBE": 0.42, "r2SCAN+rVV10": 0.975}, {"member": "(1 0 0)", "r2SCAN": 0.807, "PBEsol": 0.952, "RPBE": 0.56, "r2SCAN+rVV10": 1.126}, {"member": "(1 1 0)", "r2SCAN": 0.883, "PBEsol": 1.044, "RPBE": 0.623, "r2SCAN+rVV10": 1.213}], "agreement": {"margin": 0.03, "all methods": {"on_each_member's_sign": {"agree": 3, "disagree": 0}, "on_each_pair's_order": {"agree": 3, "disagree": 0}}, "PBEsol against r2SCAN": {"on_each_member's_sign": {"agree": 3, "disagree": 0}, "on_each_pair's_order": {"agree": 3, "disagree": 0}, "mean_difference": 0.142, "mean_absolute_difference_as_percent_of_the_mean_size": 18.1, "mean_absolute_difference_in_changes_between_members_as_percent_of_their_mean_size": 18.6}, "RPBE against r2SCAN": {"on_each_member's_sign": {"agree": 3, "disagree": 0}, "on_each_pair's_order": {"agree": 3, "disagree": 0}, "mean_difference": -0.25, "mean_absolute_difference_as_percent_of_the_mean_size": 31.8, "mean_absolute_difference_in_changes_between_members_as_percent_of_their_mean_size": 8.1}, "r2SCAN+rVV10 against r2SCAN": {"on_each_member's_sign": {"agree": 3, "disagree": 0}, "on_each_pair's_order": {"agree": 3, "disagree": 0}, "mean_difference": 0.321, "mean_absolute_difference_as_percent_of_the_mean_size": 40.9, "mean_absolute_difference_in_changes_between_members_as_percent_of_their_mean_size": 7.7}}}, {"quantity": "the peak of the rigid traction, in GPa", "methods_and_checks": ["The work of separation is the energy to part the crystal at a cut, per unit area, and so is the sum of the two new faces' energies. The rigid one moves the two sides apart with no atom relaxed, and the traction is its slope with the opening. r²SCAN relaxed a member in VASP 6.6.1 (a patched build), and any other functional is a single point on its structures, strained to its own lattice but for HSE06 and r²SCAN+rVV10. The main method missed its check against published measurements, most of them taken from abstracts or at second hand: Griffith's toughness was off by 64% (1.3 MPa√m) at the median of 12 measured planes of metallic crystals, and too low in 9, as plastic flow adds to the real one, and the order was right in 60% of the pairs whose measurements differ by over 30%. The plane of lowest toughness was one that is seen to cleave most readily in 36 of 47 crystals."], "members": [{"member": "(1 1 1)", "r2SCAN": 3.95, "PBEsol": 5.01, "RPBE": 3.21, "r2SCAN+rVV10": 4.83}, {"member": "(1 0 0)", "r2SCAN": 4.41, "PBEsol": 5.52, "RPBE": 3.68, "r2SCAN+rVV10": 5.27}, {"member": "(1 1 0)", "r2SCAN": 4.16, "PBEsol": 5.26, "RPBE": 3.53, "r2SCAN+rVV10": 5.01}], "agreement": {"margin": 0.3, "all methods": {"on_each_member's_sign": {"agree": 3, "disagree": 0}, "on_each_pair's_order": {"agree": 1, "disagree": 0, "too_close_to_tell": 2}}, "PBEsol against r2SCAN": {"on_each_member's_sign": {"agree": 3, "disagree": 0}, "on_each_pair's_order": {"agree": 1, "disagree": 0, "too_close_to_tell": 2}, "mean_difference": 1.09, "mean_absolute_difference_as_percent_of_the_mean_size": 26.1, "mean_absolute_difference_in_changes_between_members_as_percent_of_their_mean_size": 10.9}, "RPBE against r2SCAN": {"on_each_member's_sign": {"agree": 3, "disagree": 0}, "on_each_pair's_order": {"agree": 1, "disagree": 0, "too_close_to_tell": 2}, "mean_difference": -0.7, "mean_absolute_difference_as_percent_of_the_mean_size": 16.8, "mean_absolute_difference_in_changes_between_members_as_percent_of_their_mean_size": 23.9}, "r2SCAN+rVV10 against r2SCAN": {"on_each_member's_sign": {"agree": 3, "disagree": 0}, "on_each_pair's_order": {"agree": 1, "disagree": 0, "too_close_to_tell": 2}, "mean_difference": 0.863, "mean_absolute_difference_as_percent_of_the_mean_size": 20.7, "mean_absolute_difference_in_changes_between_members_as_percent_of_their_mean_size": 6.5}}}, {"quantity": "Griffith's toughness at its least, in MPa√m", "methods_and_checks": ["The work of separation is the energy to part the crystal at a cut, per unit area, and so is the sum of the two new faces' energies. The rigid one moves the two sides apart with no atom relaxed, and the traction is its slope with the opening. r²SCAN relaxed a member in VASP 6.6.1 (a patched build), and any other functional is a single point on its structures, strained to its own lattice but for HSE06 and r²SCAN+rVV10. The main method missed its check against published measurements, most of them taken from abstracts or at second hand: Griffith's toughness was off by 64% (1.3 MPa√m) at the median of 12 measured planes of metallic crystals, and too low in 9, as plastic flow adds to the real one, and the order was right in 60% of the pairs whose measurements differ by over 30%. The plane of lowest toughness was one that is seen to cleave most readily in 36 of 47 crystals."], "members": [{"member": "(1 1 1)", "r2SCAN": 0.146}, {"member": "(1 0 0)", "r2SCAN": 0.15}, {"member": "(1 1 0)", "r2SCAN": 0.147}]}]}